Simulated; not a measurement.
{"step": "HCOOH* → COOH* + H*", "covered_by": "Cl*, 10 in the cell, or 8.9 a nm²", "face": "Mo(110)", "about": "Part of a network of reactions for the thermal atomic layer deposition of Mo on itself. The slab was cut from the crystal at rev-vdW-DF2's lattice (a = 3.149 Å), and is 6.7 Å thick, with its lowest 50% of atoms held. In rev-vdW-DF2's tests of this slab with Cl, CO and an adatom, a finer k-mesh than the energies' moved an energy of adsorption by up to 0.03 eV (1.5%), a wider cell (where the site was the same) by 0.02 eV (0.8%), and more held layers by 0.02 eV (0.9%), where the percentages are of those energies' mean size. ", "method": "Plane-wave PAW DFT in our DFT code. rev-vdW-DF2 made the structures and vibrations, from starts that learned potentials proposed, and r²SCAN+rVV10, optB88-vdW and RPBE are single points on those structures. optB88-vdW is close kin to rev-vdW-DF2, so their agreement shows little. RPBE has no dispersion, so it binds large fragments too weakly, to the slab and to each other. A star marks what is adsorbed. Energies are electronic, with no zero-point energy unless they say so. PET-MAD ran with D3 dispersion. The slab is Mo64, with its lowest 32 atoms held, in a cell of 1.12 nm² by 22.5 Å, with a dipole correction. Its k-mesh is 2×2 shifted for structures and 3×3 for energies, which are extrapolated from a Gaussian smearing of 0.2 eV. Each energy had a search for lower electronic states. rev-vdW-DF2's also tested for a magnet, and the other methods have spin only where it found one. In a bond or a structure the slab's atoms are marked (s) and the layer's (l), and z is from the slab's highest atom under the layer alone. Atoms count as bonded within 1.22 times the sum of their covalent radii plus 0.1 Å, and hollows of different stacking aren't told apart. Wavenumbers are with the slab held still, so by the reduced mass the stretch of a bond to one of its atoms is too low, by up to about half where that atom is much the lighter. The layer is held still too, so the stretch of a heavy atom's bond to one of its light atoms can be several times too low. The layer's copies are spectators, and whatever the equation names is added to them. Every structure has that same count, which stay whole on the slab but are arranged anew, and its energy is taken against the layer alone, as its own search arranged it, which needn't be the lowest way. What is added can squeeze the spectators into the rest of a small cell, which can cost more than on a wide face at this coverage. Only a metal atom that is added, bare or in a complex, may bond to spectators, and not if one of its ligands is their like. Any other bond to one counts as another species, and so as another step. Whether such a layer would form, or last at a process's temperature, isn't tested here. Each reactant and product is at its lowest found, in a cell of its own with the whole layer.", "the_layer_alone_in_rev-vdW-DF2": {"copies_by_their_bonds": {"Cl to 3 Mo": 10}}, "search": "The learned potential PET-MAD began 18 scans and 40 guesses with the bonds half made, tried tops in 64 further arrangements of the spectators, and refined the lowest. DFT tried 3 of its lowest paths, and a lower one may exist. Moves between sites, of the spectators too, are taken to be faster than the step.", "known_errors": ["Against 15 barriers of small molecules on Ru, Rh, Ir and NiAl, derived from measurements (three are those of functionals that match molecular beams, one of them RPBE), the mean absolute error was 0.41 eV (46% of the mean size) in rev-vdW-DF2, 0.50 (55%) in r²SCAN+rVV10, 0.35 (39%) in optB88-vdW and 0.16 (18%) in RPBE. On average rev-vdW-DF2 put the 7 from the gas 0.56 eV (77%) too low, the 5 splittings on the surface 0.29 eV (31%) too low and the 3 recombinations 0.28 eV (22%) too high. In rev-vdW-DF2, 29 differences between them of over 0.2 eV (0.87 on average) were 58% off, and 86% had the right sign. So rev-vdW-DF2 missed our pass mark (0.2 eV and 25%, with differences under 50% off and 85% right in sign). RPBE met it. Trends between faces are barely tested. No measured case had a halogen, a precursor or a large ligand, or was on Mo or a silicide.", "That check is of clean faces. Among spectators only two values were checked, water's binding among O on Ru and CO's barrier to burning among O on Rh (with 0.44 of a layer, against the measured 0.5), and the mean absolute error was 0.18 eV (20% of the mean size) in rev-vdW-DF2, 0.33 (37%) in r²SCAN+rVV10, 0.18 (21%) in optB88-vdW and 0.27 (30%) in RPBE. These are too few for a pass.", "A lower arrangement may exist. A fragment that is no step's reactant has seldom had such a start.", "Of 161 random states and tops on covered faces, a search twice as long from another seed found one lower by over 0.1 eV for 29 (18%), by 1.12 eV at most, and only a higher one for 25. It found one for 1 of the 2 that had none.", "In 14 random cases with no spin in the narrower cells, VASP's r²SCAN+rVV10 gave the saddles' heights over their two ends within 0.008 eV of this program's on average (1.0% of their mean size), and 0.04 eV at worst."], "outcome": "The top is a saddle that was converged on DFT's forces, with a negative curvature along its mode. DFT relaxations from its two sides gave the structures before and after it. Those could stop at 0.05 eV/Å, so either may be a shelf and no true minimum.", "top_above_the_reactants_eV": {"covered": {"rev-vdW-DF2": 1.18, "r²SCAN+rVV10": 1.03, "optB88-vdW": 1.36, "RPBE": 2.22, "range": "1.19 eV, 82% of their mean size (0.33 eV without RPBE)"}, "clean": {"rev-vdW-DF2": 0.42, "r²SCAN+rVV10": 0.41, "optB88-vdW": 0.49, "RPBE": 0.29}}, "top_above_the_free_molecule_eV": {"covered": {"rev-vdW-DF2": 0.94, "r²SCAN+rVV10": 0.74, "optB88-vdW": 1.04, "RPBE": 2.31, "range": "1.57 eV, 125% of their mean size (0.30 eV without RPBE)", "signs": "agree"}, "clean": {"rev-vdW-DF2": -1.27, "r²SCAN+rVV10": -1.53, "optB88-vdW": -1.23, "RPBE": -0.38}}, "top_above_the_products_eV": {"covered": {"rev-vdW-DF2": 1.04, "r²SCAN+rVV10": 1.2, "optB88-vdW": 1.01, "RPBE": 0.88, "range": "0.32 eV, 31% of their mean size (0.19 eV without RPBE)"}, "clean": {"rev-vdW-DF2": 0.84, "r²SCAN+rVV10": 0.94, "optB88-vdW": 0.83, "RPBE": 0.79}}, "reaction_energy_eV": {"covered": {"rev-vdW-DF2": 0.14, "r²SCAN+rVV10": -0.17, "optB88-vdW": 0.34, "RPBE": 1.34, "range": "1.51 eV, 304% of their mean size (0.51 eV without RPBE)", "signs": "differ"}, "clean": {"rev-vdW-DF2": -0.42, "r²SCAN+rVV10": -0.53, "optB88-vdW": -0.34, "RPBE": -0.51}}, "rise_of_the_top_from_the_clean_face_eV": {"rev-vdW-DF2": 2.21, "r²SCAN+rVV10": 2.27, "optB88-vdW": 2.27, "RPBE": 2.69, "range": "0.48 eV, 20% of their mean size (0.06 eV without RPBE)", "signs": "agree"}, "rates": {"about": "By transition-state theory, at kT/h over the highest in free energy of the top and the two sides, with no tunnelling, diffusion or count of equivalent paths. Where two fragments meet, a constant is per site, and is to be multiplied by both coverages. The adsorbate's atoms vibrate harmonically on a rigid slab, with imaginary modes and those under 50 cm⁻¹ raised to that, which understates the entropy of what is loosely bound. They leave out the layer's own vibrations and the entropy of its arrangements.", "°C": [200, 300, 400], "forward": {"rev-vdW-DF2_zero_point_change_to_the_top_eV": -0.13, "rev-vdW-DF2_prefactor_over_the_top_at_300_°C_per_s": "1.3e+10", "log10_rate_constant_per_s": {"rev-vdW-DF2": [-1.0, 0.9, 2.3], "r²SCAN+rVV10": [0.5, 2.2, 3.4], "optB88-vdW": [-2.9, -0.7, 0.9], "RPBE": [-12.1, -8.2, -5.5], "range": [12.6, 10.4, 8.9], "range_without_RPBE": [3.4, 2.9, 2.5]}}, "backward": {"rev-vdW-DF2_zero_point_change_to_the_top_eV": -0.04, "rev-vdW-DF2_prefactor_over_the_top_at_300_°C_per_s": "9.4e+12", "log10_rate_constant_per_s": {"rev-vdW-DF2": [2.2, 4.2, 5.5], "r²SCAN+rVV10": [0.6, 2.8, 4.3], "optB88-vdW": [2.5, 4.4, 5.7], "RPBE": [4.0, 5.6, 6.8], "range": [3.4, 2.8, 2.5], "range_without_RPBE": [1.9, 1.6, 1.4]}}, "from_the_gas": {"about": "Of an ideal gas that is trapped at every collision, and then either leaves or takes this step, on 15 sites a nm². It assumes a free way to where the path begins, which may be a ready hole in the layer, so the real chance may be orders of magnitude lower.", "collisions_per_site_and_s_at_10_Pa": [12000.0, 11000.0, 10000.0], "log10_chance_per_collision_if_the_way_in_is_free": {"rev-vdW-DF2": [-14.1, -12.4, -11.2], "r²SCAN+rVV10": [-12.0, -10.7, -9.8], "optB88-vdW": [-15.2, -13.3, -12.0], "RPBE": [-28.7, -24.5, -21.5], "range": [16.7, 13.8, 11.7], "range_without_RPBE": [3.2, 2.6, 2.2]}}}, "in_rev-vdW-DF2": {"apart": {"HCOOH*": "it lies clear of the slab", "H*": "H to 3 Mo", "COOH*": "O to 2 Mo; C to 2 Mo"}, "along_the_path": {"before": {"eV_against_the_top_on_the_structures_mesh": -0.49, "parting_C2–H3_Å": 1.1, "bonded": "O to 2 Mo; C to 1 Mo"}, "top": {"eV_against_the_top_on_the_structures_mesh": 0.0, "parting_C2–H3_Å": 1.49, "bonded": "O to 2 Mo; C to 2 Mo; H to 1 Mo"}, "after": {"eV_against_the_top_on_the_structures_mesh": -0.11, "parting_C2–H3_Å": 1.99, "bonded": "O to 2 Mo; C to 2 Mo; H to 3 Mo"}}, "at_the_top": {"bonds_to_the_slab_Å": {"O1–Mo(s)": [2.16, 2.24], "C2–Mo(s)": [2.15, 2.42], "H3–Mo(s)": [1.8]}, "own_bonds_Å": {"O1–C2": 1.33, "C2–O4": 1.35, "O4–H5": 0.98}, "bader_charge_e": -0.85, "bader_charges_e": {"O1": -1.12, "C2": 0.92, "H3": -0.15, "O4": -1.07, "H5": 0.57}, "work_function_eV": {"the_layer_alone": 4.63, "with_it": 4.46}, "wavenumbers_cm-1": "629i 113 201 297 311 358 443 598 659 780 1032 1204 1299 1677 3545", "to_the_nearest_spectators_Å": ["H3–Cl(l) 2.47", "H3–Cl(l) 2.49", "O1–Cl(l) 2.93"], "structure_Å": "O1 0.00 0.00 1.52; C2 -0.99 -0.87 1.67; H3 -2.21 -0.16 1.21; O4 -1.14 -1.29 2.94; H5 -0.47 -0.83 3.48; Mo(s) 0.50 -1.38 -0.17; Mo(s) -0.52 1.18 -0.20; Mo(s) -2.14 -1.44 -0.05; Cl(l) -4.61 0.12 1.74; Cl(l) -1.88 2.24 1.78; Cl(l) 1.78 -2.31 1.78"}}, "notes": ["HCOOH* is bound differently on the clean face (O to 2 Mo; C to 1 Mo; O to 1 Mo), so the two faces' values are of unlike states."], "run_times": ["a search for a fragment's layers with the learned potential PET-MAD (80 atoms): 1,005 s on 16 vCPUs (AMD EPYC).", "anneals by molecular dynamics, and relaxations with a learned potential, and not DFT (74 atoms): 76 s on one shared H100.", "relaxations with a learned potential, and not DFT (74 atoms): 2 s on one shared H100.", "rev-vdW-DF2 relaxation of a slab in our DFT code, 5 runs (74 atoms): 46 to 258 s each on 16 vCPUs (AMD EPYC, Intel Xeon).", "rev-vdW-DF2 single point on a slab in our DFT code, with a search for lower electronic states, 3 runs (74 to 79 atoms): 24 to 913 s each on 16 vCPUs (AMD EPYC, Intel Xeon).", "a search for a fragment's poses with the learned potential PET-MAD (69 atoms): 295 s on 16 vCPUs (AMD EPYC).", "a search for a step's saddles with the learned potential PET-MAD, 2 runs (69 to 79 atoms): 465 to 1,773 s each on 16 vCPUs (AMD EPYC, Intel Xeon).", "a search for a fragment's poses among spectators with the learned potential PET-MAD (79 atoms): 585 s on 16 vCPUs (Intel Xeon).", "rev-vdW-DF2 search for a saddle and its ends in our DFT code, with the learned potential PET-MAD choosing the steps (79 atoms): 3,594 s on 16 vCPUs (Intel Xeon).", "r²SCAN+rVV10 single point on a slab in our DFT code, with a search for lower electronic states, 2 runs (74 to 79 atoms): 142 to 335 s each on 16 vCPUs (AMD EPYC, Intel Xeon).", "optB88-vdW single point on a slab in our DFT code, with a search for lower electronic states, 2 runs (74 to 79 atoms): 40 to 73 s each on 16 vCPUs (AMD EPYC).", "RPBE single point on a slab in our DFT code, with a search for lower electronic states, 2 runs (74 to 79 atoms): 28 to 117 s each on 16 vCPUs (AMD EPYC, Intel Xeon).", "rev-vdW-DF2 force constants of an adsorbate by finite differences in our DFT code (79 atoms): 498 s on 16 vCPUs (AMD EPYC)."]}